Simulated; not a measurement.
{"formula": "Ca2FeO3Br", "space_group": "P4/nmm", "property": "electronic permittivity and Born charges", "method": {"name": "HSE06 perturbation theory, with the ions held, on the structure from r²SCAN+U+rVV10 (U = 2.5 eV on Fe), in its magnetic order and averaged over that order's domains", "program": "dft", "known_error": "In our tests of HSE06 on 15 magnetic insulators, beside four in which it gave no value or didn't finish, the electronic permittivity was typically 6% from the measured one, and no crystal's mean error was much over 10%, except in two compounds of Eu, whose values were 20 and 51% too high, but no tested crystal was made of layers or chains."}, "notes": ["The indices and the reflectance, at normal incidence, hold well below the gap and above the vibrations, and the polarisability is by Clausius and Mossotti's relation. A single permittivity is a mean over directions, and the single index and the reflectance follow from the mean electronic permittivity. The principal indices are listed lowest first, and the birefringence is their spread.", "Tensors have x along a and y in the plane of a and b, and a Born tensor is that of the atom at its site's listed position, with a row for each direction of the field. An element's sites are numbered in the structure's order.", "The structure's stability wasn't tested in HSE06.", "The remaining notes are on the crystal's structure and ground state.", "In our tests on oxides, the gap in r²SCAN with a U missed measured ones by 0.5 eV on average, and was about as often too wide as too narrow.", "r²SCAN+U+rVV10 can choose the wrong magnetic order, or give one to a crystal that really has none."], "values": {"electronic_permittivity": 4.01, "refractive_index": 2.0, "principal_refractive_indices": [1.95, 2.027, 2.027], "birefringence": 0.077, "reflectance_below_the_gap": 0.111, "electronic_polarisability_Å3_per_formula_unit": 12.9, "electronic_permittivity_tensor": [[4.11, 0, 0], [0, 4.11, 0], [0, 0, 3.8]], "born_charges_e": [{"site": "Ca1", "mean": 2.37, "tensor": [[2.3, 0, 0], [0, 2.3, 0], [0, 0, 2.52]]}, {"site": "Ca2", "mean": 2.43, "tensor": [[2.49, 0, 0], [0, 2.49, 0], [0, 0, 2.32]]}, {"site": "Fe", "mean": 3.54, "tensor": [[3.95, 0, 0], [0, 3.95, 0], [0, 0, 2.73]]}, {"site": "O1", "mean": -2.17, "tensor": [[-1.77, 0, 0], [0, -1.77, 0], [0, 0, -2.98]]}, {"site": "O2", "mean": -2.47, "tensor": [[-2.07, 0, 0], [0, -3.66, 0], [0, 0, -1.69]]}, {"site": "Br", "mean": -1.23, "tensor": [[-1.24, 0, 0], [0, -1.24, 0], [0, 0, -1.21]]}]}, "structure": {"origin_choice": 2, "cell": {"a": 3.828, "c": 14.702}, "sites": [["Ca", "2c", 0.25, 0.25, 0.0873], ["Ca", "2c", 0.25, 0.25, 0.314], ["Fe", "2c", 0.25, 0.25, 0.8081], ["O", "2c", 0.25, 0.25, 0.9366], ["O", "4f", 0.75, 0.25, 0.2146], ["Br", "2c", 0.25, 0.25, 0.5926]], "relaxed_in": "r²SCAN+U+rVV10 (U = 2.5 eV on Fe)", "starting_structure": "a calculated one from the Materials Cloud three-dimensional crystals database, as copied in the data set Massive Atomic Diversity"}, "ground_state": {"method": "r²SCAN+U+rVV10", "program": "dft", "energy_above_hull_meV_per_atom": 0, "magnetic_order": "antiferromagnetic"}, "run_times": {"this_property": ["HSE06 single point (28 atoms, 12 k-points, spin-polarised): 33 s on 16 vCPUs (AMD EPYC).", "HSE06 DFPT permittivity and Born charges with their ground state (28 atoms, 12 k-points, further k-points of its own for the field's response, spin-polarised): 6.4 min on 32 vCPUs (AMD EPYC).", "Together these used 3.6 vCPU-hours."]}}